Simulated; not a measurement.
{"formula": "Ca3RhGa3", "space_group": "C2/m", "property": "Bader charges", "method": {"name": "r²SCAN, with Bader's analysis of the density", "program": "our DFT code", "known_error": "In our tests on over 100 crystals, our DFT code's and VASP's mean charges of an element differed by 0.01 e in the median, and by about 0.3 e at most, in perchlorates, where our DFT code's match a calculation with all the electrons."}, "notes": ["Sites are numbered by element in the order of the structure's list, and are given only where an element's atoms differ by 0.05 e or more.", "A Bader charge is not an oxidation state: in a salt it's usually smaller, and in an alloy it also counts how the atoms share the space.", "Our own script averages the atoms' charges, and gives any maximum of the density on a bond between two like atoms of a non-metal or metalloid to those atoms.", "Electrons between the atoms, as in an electride, count as an atom's unless the density has a maximum there."], "structure": {"cell": {"a": 10.788, "b": 4.436, "c": 14.677, "beta": 111.37}, "sites": [["Ca", "4i", 0.0265, 0, 0.3849], ["Ca", "4i", 0.1032, 0, 0.9236], ["Ca", "4i", 0.2546, 0, 0.2318], ["Rh", "4i", 0.2592, 0, 0.5885], ["Ga", "4i", 0.3514, 0, 0.4546], ["Ga", "4i", 0.396, 0, 0.9212], ["Ga", "4i", 0.4349, 0, 0.7572]], "relaxed_in": "r²SCAN", "starting_structure": "a calculated one from the Alexandria database"}, "values": {"mean_charges_e": {"Ca": 1.34, "Rh": -1.24, "Ga": -0.93}, "charges_of_unlike_sites_e": {"Ga1": -0.24, "Ga2": -1.42, "Ga3": -1.12}, "mean_basin_volumes_Å3": {"Ca": 15.5, "Rh": 26.3, "Ga": 30.2}}, "ground_state": {"method": "r²SCAN", "program": "our DFT code", "energy_above_hull_meV_per_atom": 24, "magnetic_order": "none"}, "run_times": {"this_property": ["Our DFT code, r²SCAN single point with Bader charges (14 atoms, 288 k-points): 23 s on 16 vCPUs (AMD EPYC)."]}}